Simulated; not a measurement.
{"property": "how strain changes a hop's barrier", "host": "fcc Ag", "formula": "Ag", "defect": "Al on a site of Ag paired with a vacancy of Ag", "symbol": "Al_Ag–v_Ag", "method": "Plane-wave PAW DFT, in a supercell of 108 sites with 4×4×4 k-points, Methfessel–Paxton smearing of 0.2 eV and the defect's own symmetry, at 0 K and without vibrations, dispersion or spin–orbit coupling. The starts are the lowest form and the highest saddle of the lowest path for long-range travel that a search with elastic bands had found in r²SCAN, without strain and with an older build. That path keeps the vacancy within 4.2 Å of the guest. PBEsol relaxed the atoms to 0.005 eV/Å without strain, and to 0.01 at each strain of the series. The saddle, to twice those forces, came from a minimum-mode search on 2×2×2 k-points that tested its curvature and order once but not its ends, and was mostly followed by relaxations across that mode and our own Newton steps along it. r²SCAN and RPBE each moved the atoms again, without strain. Each method has its own lattice and elastic constants, and its cutoff's middle is 390 eV in PBEsol, 450 eV in r²SCAN and 390 eV in RPBE. Each relaxed cell was searched for lower electronic states of that symmetry. A strained one starts from the unstrained structure and magnetic order, so another form may come lower under strain. Dipoles come from the stress less the perfect supercell's, averaged over the defect's own symmetry.", "known_error": "This kind missed its check against measurements. The main methods missed five measured migration volumes, all small and four of them in metals, by 93% of their mean size on average, and one in its sign. PBEsol came within 15% on average of ten activation volumes of diffusion in Cu, Ag, Au and Al, but those are mostly the vacancy's formation. Five interstitials' anisotropies at rest in bcc metals came within 4% on average, though four were measured only as one range. No compound or saddle's anisotropy was checked. The k-mesh suits the barrier and the migration volume, in which its error mostly cancels, but is coarse for each state's own relaxation volume and dipole. ", "definitions": "Strain and stress are positive in tension. The conventional cell's a lies along x and its b in the plane of x and y, and tensors are listed as xx, yy, zz, yz, xz and xy. The elastic dipole is minus the formation energy's slope in the strain, with the atoms' chemical potentials fixed. The relaxation volume is that energy's slope in the pressure, where 1 Å³ is 6.24 meV/GPa. It's the crystal's change of volume at a fixed number of sites. An atom's listed neighbours are only its nearest, and may leave out bonds that are over about a tenth longer. So these volumes and the series leave out the new site that a vacancy's atom may take elsewhere, which its formation volume and enthalpy would include. The barrier is the saddle's energy over the lowest form's, which needn't lie beside it, and leaves out the defect's formation. The migration dipole is the saddle's less the mean over the lowest form's orientations, and a positive migration volume means that pressure raises the barrier. Under biaxial strain the crystal is a film on the named plane with a free face, and under uniaxial stress a bar along the named direction with free sides, both by linear elasticity. Slopes are for the printed orientation under each equivalent plane or direction. The series takes at each sign the one that lowers the energy most, as if the defect could turn, and does so for the form and the saddle separately, so it gives the easiest copy of this hop, which needn't be enough for long-range travel. The barrier's slopes hold only while a strain splits the lowest form's orientations by less than kT.", "notes": ["In this host even 6×6×6 k-points leave a solute's relaxation volume somewhat uncertain. ", "Another saddle on the path lay within 0.15 eV of this one, and could become the highest under strain.", "Another form lay within 0.15 eV of the lowest, and could fall below it under strain.", "Another path's top lay within 0.15 eV of this saddle, and could come lower under strain."], "host_crystal": {"space_group": "Fm-3m", "a_b_c_Å": {"PBEsol": [4.054, 4.054, 4.054], "r²SCAN": [4.105, 4.105, 4.105], "RPBE": [4.211, 4.211, 4.211]}, "volume_per_atom_Å3": {"PBEsol": 16.65, "r²SCAN": 17.29, "RPBE": 18.67}, "bulk_modulus_GPa": {"PBEsol": 119, "r²SCAN": 103, "RPBE": 74}, "elastic_constants_in_PBEsol_GPa": {"C11": 144, "C12": 106, "C44": 53}}, "lowest_form": {"structure_in_PBEsol": {"point_group_within_0.04_Å": "4mm", "in_words": "One Al has 12 Ag at 2.82 to 2.85 Å, and lies on a site of Ag, which in the perfect crystal has 12 neighbours at a mean 2.87 Å. A site of Ag, which in the perfect crystal has 12 neighbours at a mean 2.87 Å, is empty, with 12 Ag at 2.83 Å from its middle.", "nearest_atoms_Å": ["Al 2.01 0.00 0.00", "Ag 0.01 1.99 0.00", "Ag 0.01 0.00 1.99", "Ag -4.01 2.00 0.00", "Ag -4.01 0.00 2.00", "Ag -2.01 2.00 2.00", "Ag 0.01 -1.99 0.00", "Ag 0.01 0.00 -1.99", "Ag -4.01 -2.00 0.00", "Ag -2.01 -2.00 2.00", "Ag -4.01 0.00 -2.00", "Ag -2.01 2.00 -2.00", "Ag -2.01 -2.00 -2.00", "Ag 2.03 2.00 2.00", "Ag 2.03 -2.00 2.00", "Ag 2.03 2.00 -2.00", "Ag 2.03 -2.00 -2.00", "Ag 4.05 2.00 0.00", "Ag 4.05 0.00 2.00", "Ag 4.05 -2.00 0.00"]}, "Bader_charges_and_volumes_in_PBEsol": "Al +1.15 e and 10.9 Å³", "elastic_dipole_eV": {"PBEsol": [-5.9, -5.3, -5.3, 0.0, 0.0, 0.0], "r²SCAN": [-5.8, -4.9, -4.9, 0.0, 0.0, 0.0], "RPBE": [-4.5, -3.6, -3.6, 0.0, 0.0, 0.0]}, "relaxation_volume_Å3": {"PBEsol": -7.4, "r²SCAN": -8.1, "RPBE": -8.5}}, "saddle": {"structure_in_PBEsol": {"point_group_within_0.04_Å": "m", "in_words": "One Al has 1 Ag at 2.55 Å and 9 Ag at 2.71 to 2.90 Å, and lies 0.22 Å from a site of Ag, which in the perfect crystal has 12 neighbours at a mean 2.87 Å. One Ag lies between the sites, with 1 Al at 2.55 Å and 3 Ag at 2.64 to 2.71 Å. A site of Ag, which in the perfect crystal has 12 neighbours at a mean 2.87 Å, is empty, with 10 Ag at 2.75 to 3.02 Å and 1 Al at 3.05 Å from its middle. A second has the same distances.", "nearest_atoms_Å": ["Al 1.65 -0.78 -0.78", "Ag -0.49 0.20 0.20", "Ag 1.61 1.33 1.33", "Ag -2.78 -0.76 -0.76", "Ag -2.71 1.30 1.30", "Ag 3.48 -2.77 -0.73", "Ag 3.48 -0.73 -2.77", "Ag -0.57 3.22 1.24", "Ag -0.57 1.24 3.22", "Ag -0.57 -2.64 -0.67", "Ag -0.57 -0.67 -2.64", "Ag 3.50 1.30 -0.74", "Ag 3.50 -0.74 1.30", "Ag 1.44 -2.73 -2.73", "Ag 1.43 -2.68 1.27", "Ag 1.43 1.27 -2.68", "Ag -0.58 -2.71 3.28", "Ag -0.58 3.28 -2.71", "Ag -2.59 -2.71 1.29", "Ag -2.59 1.29 -2.71"]}, "Bader_charges_and_volumes_in_PBEsol": "Al +1.28 e and 10.1 Å³; Ag -0.21 e and 21.1 Å³", "elastic_dipole_eV": {"PBEsol": [-0.5, -5.5, -5.5, 0.4, 0.4, 0.4], "r²SCAN": [-0.5, -5.0, -5.0, 0.2, 0.2, 0.2], "RPBE": [0.0, -3.7, -3.7, 0.3, 0.3, 0.3]}, "relaxation_volume_Å3": {"PBEsol": -5.1, "r²SCAN": -5.5, "RPBE": -5.4}}, "hop": {"largest_moves_between_its_ends": "Ag by (0.0, 1.9, -1.9) Å", "barrier_eV": {"PBEsol": 0.6, "r²SCAN": 0.51, "RPBE": 0.42}, "migration_dipole_eV": {"PBEsol": [5.0, 0.1, 0.1, 0.4, 0.4, 0.4], "r²SCAN": [4.6, 0.1, 0.1, 0.2, 0.2, 0.2], "RPBE": [3.9, 0.2, 0.2, 0.3, 0.3, 0.3]}, "migration_volume_Å3": {"PBEsol": 2.3, "r²SCAN": 2.6, "RPBE": 3.1}, "slopes_of_the_barrier": {"meV_per_%_of_biaxial_strain": {"(1 1 1)": {"PBEsol": -5, "r²SCAN": -9, "RPBE": -7}, "(1 -1 -1)": {"PBEsol": -23, "r²SCAN": -21, "RPBE": -20}, "(1 1 -1), (1 -1 1)": {"PBEsol": -24, "r²SCAN": -21, "RPBE": -20}}, "meV_per_%_of_strain_under_uniaxial_stress": {"[1 0 0]": {"PBEsol": -50, "r²SCAN": -45, "RPBE": -38}, "[0 1 0], [0 0 1]": {"PBEsol": 21, "r²SCAN": 19, "RPBE": 15}}}, "classical_rates_with_an_assumed_prefactor_of_1e13_per_s": {"at_400_°C": {"log10_of_hops_per_s": {"PBEsol": 8.5, "r²SCAN": 9.2, "RPBE": 9.9}, "factor_at_1_GPa_of_pressure": {"PBEsol": 0.78, "r²SCAN": 0.76, "RPBE": 0.71}, "range_of_the_methods_in_decades": 1.3}}}, "agreement_of_the_methods": "Each of the defect's volumes and slopes has 3 methods. Of the 8 that aren't close to zero, they agree on every sign, and their range is a median 21% of the largest size.", "series_in_PBEsol": {"hydrostatic_pressure": {"volume_change_%": [-1.5, 0.0, 1.5], "pressure_GPa": [1.87, 0.0, -1.7], "lowest_form": {"mean_distance_from_Al_to_its_12_nearest_Ag_Å": [2.824, 2.838, 2.852], "mean_distance_from_an_empty_site_of_Ag_to_its_neighbours_Å": [2.813, 2.829, 2.846]}, "saddle": {"mean_distance_from_Al_to_its_8_nearest_Ag_Å": [2.724, 2.738, 2.752], "mean_distance_from_an_empty_site_of_Ag_to_its_neighbours_less_any_that_has_left_its_site_Å": [2.858, 2.874, 2.891]}, "barrier_eV": [0.623, 0.597, 0.572]}, "biaxial_strain_on_(1 1 1)_unless_another_is_named": {"strain_%": [-2.0, -1.0, 0.0, 1.0, 2.0], "stress_GPa": [-4.72, -2.18, 0.0, 1.84, 3.35], "volume_change_per_unit_strain": 1.12, "lowest_form": {"mean_distance_from_Al_to_its_12_nearest_Ag_Å": [2.816, 2.827, 2.838, 2.848, 2.859], "mean_distance_from_an_empty_site_of_Ag_to_its_neighbours_Å": [2.802, 2.815, 2.829, 2.843, 2.856]}, "saddle": {"plane": ["(1 1 1)", "(1 1 1)", null, "(1 1 -1)", "(1 1 -1)"], "mean_distance_from_Al_to_its_8_nearest_Ag_Å": [2.699, 2.718, 2.738, 2.746, 2.752], "mean_distance_from_an_empty_site_of_Ag_to_its_neighbours_less_any_that_has_left_its_site_Å": [2.851, 2.863, 2.874, 2.888, 2.902]}, "barrier_eV": [0.595, 0.599, 0.597, 0.569, 0.532]}, "uniaxial_stress_along_[1 0 0]_unless_another_is_named": {"strain_%": [-1.0, 0.0, 1.0], "stress_GPa": [-0.51, 0.0, 0.56], "volume_change_per_unit_strain": 0.15, "lowest_form": {"direction": ["[1 0 0]", null, "[0 1 0]"], "mean_distance_from_Al_to_its_12_nearest_Ag_Å": [2.836, 2.838, 2.839], "mean_distance_from_an_empty_site_of_Ag_to_its_neighbours_Å": [2.827, 2.829, 2.831]}, "saddle": {"direction": ["[0 1 0]", null, "[1 0 0]"], "mean_distance_from_Al_to_its_8_nearest_Ag_Å": [2.737, 2.738, 2.74], "mean_distance_from_an_empty_site_of_Ag_to_its_neighbours_less_any_that_has_left_its_site_Å": [2.872, 2.874, 2.876]}, "barrier_eV": [0.58, 0.597, 0.549]}}, "run_times": ["PBEsol relaxation and search for lower states of the perfect supercell, in the DFT code (108 atoms): 141 s on 16 vCPUs (AMD EPYC).", "PBEsol relaxation and search for lower states, in the DFT code (107 atoms): 326 s on 16 vCPUs (AMD EPYC).", "PBEsol relaxations and searches for lower states under strain of the perfect supercell, in the DFT code, 5 runs (108 atoms): 252 to 1,323 s each on 16 vCPUs (AMD EPYC, Intel Xeon).", "PBEsol relaxations and searches for lower states under strain, in the DFT code, 2 runs (107 atoms): 425 to 1,291 s each on 16 vCPUs (AMD EPYC, Intel Xeon).", "PBEsol relaxations and searches for lower states under strain, in the DFT code, in which at least one calculation stopped for want of memory (107 atoms): 242 s on 16 vCPUs (Intel Xeon).", "PBEsol relaxations and searches for lower states under strain, in the DFT code (107 atoms): 1,218 s on 32 vCPUs (AMD EPYC).", "PBEsol saddle search, in the DFT code (107 atoms): 778 s on 16 vCPUs (Intel Xeon).", "PBEsol saddle search and search for lower states, in the DFT code, in which at least one calculation stopped for want of memory (107 atoms): 1,039 s on 16 vCPUs (Intel Xeon).", "PBEsol saddle search and search for lower states, in the DFT code (107 atoms): 678 s on 32 vCPUs (AMD EPYC 9755).", "PBEsol saddle searches and searches for lower states under strain, in the DFT code, in which at least one calculation stopped for want of memory, 3 runs (107 atoms): 434 to 1,010 s each on 16 vCPUs (AMD EPYC 9755, Intel Xeon, Intel Xeon 6975P-C).", "PBEsol saddle searches and searches for lower states under strain, in the DFT code, 3 runs (107 atoms): 890 to 1,668 s each on 32 vCPUs (AMD EPYC, Intel Xeon).", "PBEsol saddle searches and searches for lower states under strain, in the DFT code, in which at least one calculation stopped for want of memory, 2 runs (107 atoms): 487 to 2,160 s each on 32 vCPUs (AMD EPYC, AMD EPYC 9755).", "r²SCAN relaxation and search for lower states of the perfect supercell, in the DFT code (108 atoms): 236 s on 16 vCPUs (AMD EPYC).", "r²SCAN relaxation and search for lower states, in the DFT code (107 atoms): 498 s on 16 vCPUs (Intel Xeon 6975P-C).", "r²SCAN saddle search and search for lower states, in the DFT code, in which at least one calculation stopped for want of memory (107 atoms): 1,069 s on 16 vCPUs (AMD EPYC 9755).", "r²SCAN saddle search and search for lower states, in the DFT code, in which at least one calculation stopped for want of memory (107 atoms): 1,147 s on 32 vCPUs (AMD EPYC 9755).", "r²SCAN saddle search and search for lower states, in the DFT code (107 atoms): 733 s on 32 vCPUs (AMD EPYC).", "RPBE relaxation and search for lower states of the perfect supercell, in the DFT code (108 atoms): 69 s on 16 vCPUs (AMD EPYC).", "RPBE relaxation and search for lower states, in the DFT code (107 atoms): 420 s on 16 vCPUs (Intel Xeon).", "RPBE saddle search and search for lower states, in the DFT code, in which at least one calculation stopped for want of memory (107 atoms): 529 s on 16 vCPUs (Intel Xeon).", "RPBE saddle search and search for lower states, in the DFT code (107 atoms): 421 s on 32 vCPUs (AMD EPYC 9755)."]}